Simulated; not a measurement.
{"formula": "LiAc2RuO6", "space_group": "P2_1/c", "property": "magnetic ordering temperature, exchange couplings and magnons", "method": {"name": "r²SCAN linear response, with a classical Monte Carlo", "program": "The DFT code and UppASD 6.0.2", "known_error": "On insulators it came within a fifth of the measured ordering temperature for 10 of 16 in our first test, but within a quarter for only 3 of 11 in a second, where it gave 0.5 to 5 times the measured one."}, "notes": ["The spins are turned slightly, with all the electrons free to relax, and the energy is mapped on E = −Σ J e·e over pairs of unit vectors, so a positive J favours parallel spins.", "The response is on a k-mesh of 36 points, with 412 empty bands and a smearing of 0.05 eV.", "Moments on 4d and 5d elements, here Ru, often shrink when they're turned far, which this model leaves out. Of the insulators on which we first tested this response against measurement, only one had such spins.", "The Curie–Weiss temperature is much rougher than an ordering temperature, and can have the wrong sign where couplings compete.", "A coupling's neighbours are the number of such pairs that an atom of its first site has, on average.", "With the same couplings, quantum spins S would have mean-field and Curie–Weiss temperatures (S + 1)/S times as large as these classical ones.", "An element's sites are numbered as they come in the structure.", "The values leave out spin–orbit coupling.", "The remaining notes are on the crystal's structure and ground state.", "The magnetic orders were compared without spin–orbit coupling, which is strong on Ru, and can change which is lowest.", "r²SCAN can choose the wrong magnetic order, or give one to a crystal that really has none."], "caution": "Some of these results are doubtful; see the notes after them.", "values": {"mean_field_temperature_K": 64, "curie_weiss_temperature_K": -172, "model_keeps_the_order": true, "magnon_bandwidth_meV": 21, "fastest_magnon_speed_km_per_s": 13, "mean_spins_with_what_they_induce_μB": {"Ru": 2.92}, "chief_couplings": [{"pair": "Ru–Ru", "distance_Å": 5.6, "neighbours": 2, "spins": "opposed", "J_meV": -4.79}, {"pair": "Ru–Ru", "distance_Å": 5.63, "neighbours": 8, "spins": "half opposed", "J_meV": -3.62}, {"pair": "Ru–Ru", "distance_Å": 5.68, "neighbours": 2, "spins": "opposed", "J_meV": -3.25}]}, "structure": {"cell": {"a": 5.678, "b": 5.602, "c": 9.76, "beta": 125.5}, "sites": [["Li", "2a", 0, 0, 0], ["Ac", "4e", 0.2517, 0.0091, 0.7494], ["Ru", "2d", 0.5, 0, 0.5], ["O", "4e", 0.2031, 0.0027, 0.2582], ["O", "4e", 0.2773, 0.7322, 0.0291], ["O", "4e", 0.2992, 0.2453, 0.0291]], "relaxed_in": "r²SCAN", "starting_structure": "a guess, made by putting other elements into another crystal's structure, and relaxing or resizing it with learned potentials"}, "ground_state": {"method": "r²SCAN", "program": "dft", "energy_above_hull_meV_per_atom": 0, "magnetic_order": "antiferromagnetic"}, "notes_on_the_results": {"notes": ["In this calculation it is an insulator. The moments on O1 (0.12 μB), O2 (0.12 μB) and O3 (0.12 μB) count as induced, and not as spins.", "All of one atom's couplings add up to: Ru +15.9 meV. In such a sum each counts as positive where it favours this order. The model fades them out between 7 and 14 Å, and each sum is of the faded ones, though the chief couplings are given whole. Pairs that the crystal's symmetry relates have different couplings in this order, which no Heisenberg model on a rigid lattice would give. The couplings are therefore averaged, and then add up to: Ru +16.5 meV. In the model, parallel spins lie 31 meV per spin above this order, with the structure held.", "In the model this order is stable against every small turn, so no spiral, canting or other order lies lower. That is for the averaged couplings. With those that were calculated, a small turn lowers this order's energy.", "In one direction its order has next to no stiffness, since its layers or chains are hardly coupled or since couplings cancel, and a lone layer or chain of such spins never quite orders. So the Monte Carlo's figure is only an estimate: the temperature at which the order spreads across the finite sample that was simulated, or across one of its layers. Whether and where the real crystal orders would depend on its anisotropy and on quantum fluctuations, which are left out. Couplings that oppose this order cancel 47% of those that favour it. The Monte Carlo's figure is sensitive to errors in that share.", "The magnons are from linear spin-wave theory without anisotropy. The lowest branch's long waves travel at up to 2.6 km/s. Another branch, with little or no gap, reaches 13 km/s, by the same theory in our own scripts. The second is taken as the magnons' speed.", "In our tests this response put near neighbours' couplings up to about 4 meV too far in favour of the order that it started from. With couplings as weak as these, that can decide whether the order is stable, and raise its temperature and its magnons' energies and speeds.", "The remaining notes are on the crystal's structure and ground state.", "In its magnetic order, a distortion shifts atoms by up to 0.01 Å, which is averaged out in the structure that is given.", "Without a U, the gap in r²SCAN of a compound with moments on an open d shell can be several times too narrow."]}, "run_times": {"this_property": ["r²SCAN single point (40 atoms, 36 k-points, spin-polarised, light settings): 17 s on 16 vCPUs (AMD EPYC).", "r²SCAN single point with exchange couplings (40 atoms, 36 k-points, spin-polarised): 17 min on 16 vCPUs (Intel Xeon).", "UppASD, classical Heisenberg Monte Carlo temperature scan with the model's ground state and spin waves (4 spins and 172 couplings per cell, supercells of some thousands of spins): 28 s on 16 vCPUs (AMD EPYC).", "Together these used 4.8 vCPU-hours."]}}